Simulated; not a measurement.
{"formula": "Cs3GaTe3", "space_group": "C2/m", "property": "Bader charges", "method": {"name": "r²SCAN+rVV10, with Bader's analysis of the density", "program": "our DFT code", "known_error": "In our tests on over 100 crystals, our DFT code's and VASP's mean charges of an element differed by 0.01 e in the median, and by about 0.3 e at most, in perchlorates, where our DFT code's match a calculation with all the electrons."}, "notes": ["Sites are numbered by element in the order of the structure's list, and are given only where an element's atoms differ by 0.05 e or more.", "A Bader charge is not an oxidation state: in a salt it's usually smaller, and in an alloy it also counts how the atoms share the space.", "Our own script averages the atoms' charges, and gives any maximum of the density on a bond between two like atoms of a non-metal or metalloid to those atoms.", "The values leave out spin–orbit coupling.", "The remaining notes are on the crystal's structure and ground state.", "The gap in r²SCAN+rVV10 is typically 20 to 30% too narrow, by our tests."], "values": {"mean_charges_e": {"Cs": 0.76, "Ga": 0.7, "Te": -1.0}, "charges_of_unlike_sites_e": {"Te1": -0.9, "Te2": -1.05}, "mean_basin_volumes_Å3": {"Cs": 42.4, "Ga": 18.1, "Te": 56.2}}, "structure": {"cell": {"a": 10.095, "b": 14.409, "c": 9.101, "beta": 103.57}, "sites": [["Cs", "4g", 0, 0.1681, 0], ["Cs", "4h", 0, 0.2552, 0.5], ["Cs", "4i", 0.3908, 0, 0.1488], ["Ga", "4i", 0.1608, 0, 0.656], ["Te", "4i", 0.1089, 0, 0.3504], ["Te", "8j", 0.2137, 0.3527, 0.2187]], "relaxed_in": "r²SCAN+rVV10", "starting_structure": "a calculated one, made by putting other elements into a structure from the Materials Project or the Crystallography Open Database and relaxing it with the learned potential PET-OMat"}, "ground_state": {"method": "r²SCAN+rVV10", "program": "our DFT code", "energy_above_hull_meV_per_atom": 15, "magnetic_order": "none"}, "notes_on_the_results": {"notes": ["The basins leave out 2% of the cell, where the density is under 0.001 electrons per bohr³.", "The remaining notes are on the crystal's structure and ground state.", "The crystal lies 15 meV per atom above another structure of this formula, one built by analogy with a form of Cs₃AlTe₃, in space group P2_1/c."]}, "run_times": {"this_property": ["Our DFT code, r²SCAN+rVV10 single point with Bader charges (14 atoms, 64 k-points): 20 s on 16 vCPUs (Intel Xeon)."]}}